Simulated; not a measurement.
{"formula": "TaPt9Al2", "space_group": "P4/mmm", "property": "orbital make-up of the electronic states", "method": {"name": "r²SCAN, with Löwdin's projections of the states", "program": "our DFT code", "known_error": "In our tests on 61 crystals, our DFT code and VASP agreed within 0.05 eV on a centre and 1 point on a share nine times in ten, but another choice of orbitals often changes a share by 10 to 60% of itself, and typically moves a centre by 0.1 eV, or by 0.3 for an early metal's d and 0.7 for a metal's p."}, "notes": ["Our DFT code projects the states on free atoms' orbitals, made orthogonal by Löwdin's method, and our own script averages over energy, so counts and shares are approximate.", "A shell's centre is the mean energy of the middle 80% of its filled states, over all its element's atoms, and its marks are the means around their 10% and 90% points. Its count includes its share of the bonds, so a formally empty shell has one too.", "Energies are from the Fermi level, and states are counted down to −12 eV, or −17 for Ta 5d and Al 3p. A shell may have gaps between its marks, so its centre is a mean and needn't be a level. Weight in a distant band can pull a mark far out, and the centre too.", "Densities of states are of both spins, and are converged to about 5%, except beside narrow peaks and in dips. Those at the Fermi level are averaged over about 0.1 eV, so beside a steep edge they take in its tail.", "The rest of the states lies in shells that aren't named, such as most elements' outer s, or in no orbital, as between the atoms. Most metals' empty p shells aren't projected on, so their neighbours' counts and shares take in part of that weight.", "These states are calculated without spin–orbit coupling, which would split Pt 5d and Ta 5d."], "structure": {"cell": {"a": 3.927, "c": 11.713}, "sites": [["Ta", "1a", 0, 0, 0], ["Pt", "1c", 0.5, 0.5, 0], ["Pt", "2e", 0, 0.5, 0.5], ["Pt", "2h", 0.5, 0.5, 0.3335], ["Pt", "4i", 0, 0.5, 0.1663], ["Al", "2g", 0, 0, 0.3422]], "relaxed_in": "r²SCAN", "starting_structure": "a calculated one from the Alexandria database"}, "values": {"filled_shells": {"Ta 5d": {"electrons_per_atom": 3.8, "centre_eV": -4.29, "lower_mark_eV": -7.0, "upper_mark_eV": -1.3}, "Pt 5d": {"electrons_per_atom": 9.0, "centre_eV": -3.83, "lower_mark_eV": -6.5, "upper_mark_eV": -1.3}, "Al 3p": {"electrons_per_atom": 2.1, "centre_eV": -5.08, "lower_mark_eV": -8.1, "upper_mark_eV": -1.7}}, "states_at_the_fermi_level_per_eV_per_atom": 0.39, "mean_states_per_eV_per_atom_in_ranges_from_the_fermi_level": {"−1.5 to 0 eV": 0.66, "−0.3 to 0 eV": 0.51, "0 to 0.3 eV": 0.29, "0 to 1.5 eV": 0.42}, "shares_at_the_fermi_level_percent": {"Pt 5d": 86, "Al 3p": 5, "Ta 5d": 2, "the rest": 7}, "states_at_the_fermi_level_per_eV_per_atom_of_its_element": {"Ta 5d": 0.11, "Pt 5d": 0.45, "Al 3p": 0.11}}, "ground_state": {"method": "r²SCAN", "program": "our DFT code", "energy_above_hull_meV_per_atom": 0, "magnetic_order": "none"}, "notes_on_the_results": {"notes": ["Within 1.5 eV of the Fermi level the density of states, per eV and atom and averaged over about 0.1 eV, is highest (1.09) at −1.40 eV. Within 1.5 eV of the Fermi level it is lowest (0.095) at +0.45 eV."]}, "run_times": {"this_property": ["Our DFT code, r²SCAN single point with density of states (12 atoms, 243 k-points, 1,734-point k-mesh for the density of states): 16 s on 16 vCPUs (AMD EPYC)."]}}